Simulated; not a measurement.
{"formula": "CaZn2N2", "space_group": "P-3m1", "property": "relaxed structure and ground state", "method": {"name": "PBEsol", "program": "VASP 6.6.1", "in_general": "The crystal is relaxed with density functional theory in VASP, a plane-wave PAW code, using PBEsol, a GGA functional, with spin. DFT starts from a learned potential's guess (PET-MAD or PET-OMat) where that lies near the starting structure, and from the starting structure too where the guess goes far. A few collinear magnetic orders are tried wherever a moment survives, and the relaxation keeps the starting symmetry unless such an order lowers it. All this is at 0 K, for perfectly ordered crystals, without zero-point energy, spin–orbit coupling, a Hubbard U or long-range dispersion forces. VASP gives the energies, forces and stresses, and our own optimiser moves the atoms and the cell, with the stress corrected for the finite cutoff."}, "structure": {"cell": {"a": 3.424, "c": 5.942}, "sites": [["Ca", "1a", 0, 0, 0], ["Zn", "2d", "1/3", "2/3", 0.361], ["N", "2d", "1/3", "2/3", 0.7401]], "relaxed_in": "PBEsol", "starting_structure": "a calculated one from the Materials Project", "before_relaxation": {"space_group": "P-3m1", "cell": {"a": 3.446, "c": 5.99}, "sites": [["Ca", "1a", 0, 0, 0], ["Zn", "2d", "1/3", "2/3", 0.362], ["N", "2d", "1/3", "2/3", 0.7384]]}}, "values": {"volume_Å3_per_atom": 12.07, "density_g_per_cm3": 5.47, "formation_energy_eV_per_atom": -0.497, "band_gap_eV": 0.78, "least_direct_gap_eV": 0.78, "magnetic_order": "none"}, "notes_on_the_results": {"notes": ["Relaxed CaZn₂N₂: space group P-3m1, 5 atoms in the primitive cell, 12.07 Å³ per atom, 5.47 g/cm³", "Neighbours: Ca has 6 N at 2.51 Å and 6 Zn at 2.92 Å [CaN₆ octahedron, angles 86 to 94°]. Zn has 4 N (3 at 2.07 and 1 at 2.25 Å), 3 Zn at 2.58 Å and 3 Ca at 2.92 Å [ZnN₄ tetrahedron]. N has 4 Zn (3 at 2.07 and 1 at 2.25 Å) and 3 Ca at 2.51 Å. The shortest Ca–Ca distance is 3.42 Å.", "Formation energy: −0.497 eV per atom, from fcc Ca (space group Fm-3m), hcp Zn (space group P6_3/mmc) and N₂ molecules.", "Magnetism: no moments survive from a start with parallel spins.", "Band gap (PBEsol): 0.78 eV, direct, at Γ."]}, "run_times": {"this_calculation": ["VASP, PBEsol single point, 3 runs (5 atoms): from 14 s (576 k-points) to 22 s (81 k-points, spin-polarised, light settings) on 16 vCPUs, summing to 50 s.", "The learned potential PET-OMat, finite-difference Hessian to precondition DFT's relaxation (5 atoms): 8 s on 4 vCPUs (Intel Xeon).", "VASP, PBEsol relaxation (5 atoms, 196 k-points, 3 steps): 26 s on 16 vCPUs (AMD EPYC).", "VASP, PBEsol single point with band energies (5 atoms, 375 k-points, bands at 241 k-points): 34 s on 16 vCPUs (AMD EPYC).", "Together these used 30 vCPU-minutes."]}}